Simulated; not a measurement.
{"series": "Ru through sheets with a six-atom hole (one ring)", "what_changes": "the sheet", "about": "These values are gathered from the members' own records, and the series may have further members that aren't given here. A pair of members is compared in the methods that have both. The methods disagree on it if two put it in opposite orders, each by more than any stated margin, and it's otherwise too close to tell if one is within that margin. Signs are counted likewise. A percentage is null where the mean size is within the margin. Agreement between methods doesn't show that they're right.", "quantities": [{"quantity": "the barrier for one neutral atom to pass through, from where it lands on the upper face (0 where it falls into the opening; a low one can hide a deep trap, as it leaves out the energy to get away), in eV", "methods_and_checks": ["Plane-wave PAW DFT in our DFT code, on a neutral, free-standing sheet. r²SCAN+rVV10 (in TaS₂ and NbS₂, rev-vdW-DF2) relaxed the minima and paths, which the learned potential PET-MAD-S 1.6 proposed, and the other functionals are single points at its structures. The barriers are unchecked, as we found no measured one for a metal's passage through a known opening. Against related measurements, mostly on supported sheets or bulk crystals, r²SCAN+rVV10 missed two of our marks. Taking a top under the free atom's energy plus 0.3 eV as passable, it gave 4 of 5 reported outcomes (3 of them inferred with DFT's help), but not the only one that was blocked, Au at bilayer silica. For K on graphene it gave a binding 46% (0.46 eV) stronger, and a height just over 7% lower, than those on graphite, against marks of 25% and 7%. It met our marks on 6 bond lengths in graphene's holes (1.2% off on average; 4 are EXAFS fits of N-doped carbon powders) and on adatoms' sites and magnetism (5 of 6 right, but not Co's site). The search can miss a lower path or minimum. A second one, with other random starts and twice the effort, moved 5 of 58 random cases' barriers by over 0.1 eV: one down by 0.4 eV (53%), and four up by 8 to 14%. Another learned potential led DFT to a barrier over 0.1 eV lower in 2 of 27 (by 4 to 5%), and to such a deeper minimum in 1 of 28 (by 7% of its binding). Cells about twice as large moved 10 barriers by 0.05 eV on average (1.5% of their mean, but 45% of the smallest), and their binding energies by up to 7%, though the cases that depend most on the k-mesh weren't among them. In 4 cases VASP, on the same structures, differed by up to 0.02 eV in the barrier (at most 8%) and up to 0.13 eV in the binding energy (29% of that one)."], "members": [{"member": "graphene", "note": "From above the atom relaxes as far as it does from below, so no barrier was found on the way in. What holds it back is the depth of its minimum. In r²SCAN+rVV10 the opening holds the atom 6.0 eV more tightly than the perfect sheet does, so getting away costs more than passing.", "r²SCAN+rVV10": 0.0}, {"member": "monolayer h-BN", "note": "From above the atom relaxes as far as it does from below, so no barrier was found on the way in. What holds it back is the depth of its minimum. In r²SCAN+rVV10 the opening holds the atom 5.3 eV more tightly than the perfect sheet does, so getting away costs more than passing.", "r²SCAN+rVV10": 0.0}]}, {"quantity": "the atom's binding energy in the deepest minimum that was found at the opening with the sheet's atoms in their places, from the free atom (positive where it binds), in eV", "methods_and_checks": ["Plane-wave PAW DFT in our DFT code, on a neutral, free-standing sheet. r²SCAN+rVV10 (in TaS₂ and NbS₂, rev-vdW-DF2) relaxed the minima and paths, which the learned potential PET-MAD-S 1.6 proposed, and the other functionals are single points at its structures. The barriers are unchecked, as we found no measured one for a metal's passage through a known opening. Against related measurements, mostly on supported sheets or bulk crystals, r²SCAN+rVV10 missed two of our marks. Taking a top under the free atom's energy plus 0.3 eV as passable, it gave 4 of 5 reported outcomes (3 of them inferred with DFT's help), but not the only one that was blocked, Au at bilayer silica. For K on graphene it gave a binding 46% (0.46 eV) stronger, and a height just over 7% lower, than those on graphite, against marks of 25% and 7%. It met our marks on 6 bond lengths in graphene's holes (1.2% off on average; 4 are EXAFS fits of N-doped carbon powders) and on adatoms' sites and magnetism (5 of 6 right, but not Co's site). The search can miss a lower path or minimum. A second one, with other random starts and twice the effort, moved 5 of 58 random cases' barriers by over 0.1 eV: one down by 0.4 eV (53%), and four up by 8 to 14%. Another learned potential led DFT to a barrier over 0.1 eV lower in 2 of 27 (by 4 to 5%), and to such a deeper minimum in 1 of 28 (by 7% of its binding). Cells about twice as large moved 10 barriers by 0.05 eV on average (1.5% of their mean, but 45% of the smallest), and their binding energies by up to 7%, though the cases that depend most on the k-mesh weren't among them. In 4 cases VASP, on the same structures, differed by up to 0.02 eV in the barrier (at most 8%) and up to 0.13 eV in the binding energy (29% of that one)."], "members": [{"member": "graphene", "r²SCAN+rVV10": 7.4, "HSE06+rVV10": 7.19, "rev-vdW-DF2": 8.33, "RPBE": 7.46}, {"member": "monolayer h-BN", "r²SCAN+rVV10": 6.18, "HSE06+rVV10": 5.8, "rev-vdW-DF2": 6.48, "RPBE": 5.79}], "agreement": {"margin": 0.1, "all methods": {"on_each_member's_sign": {"agree": 2, "disagree": 0}, "on_each_pair's_order": {"agree": 1, "disagree": 0}}, "HSE06+rVV10 against r²SCAN+rVV10": {"on_each_member's_sign": {"agree": 2, "disagree": 0}, "on_each_pair's_order": {"agree": 1, "disagree": 0}, "mean_difference": -0.295, "mean_absolute_difference_as_percent_of_the_mean_size": 4.3, "mean_absolute_difference_in_changes_between_members_as_percent_of_their_mean_size": 13.9}, "rev-vdW-DF2 against r²SCAN+rVV10": {"on_each_member's_sign": {"agree": 2, "disagree": 0}, "on_each_pair's_order": {"agree": 1, "disagree": 0}, "mean_difference": 0.615, "mean_absolute_difference_as_percent_of_the_mean_size": 9.1, "mean_absolute_difference_in_changes_between_members_as_percent_of_their_mean_size": 51.6}, "RPBE against r²SCAN+rVV10": {"on_each_member's_sign": {"agree": 2, "disagree": 0}, "on_each_pair's_order": {"agree": 1, "disagree": 0}, "mean_difference": -0.165, "mean_absolute_difference_as_percent_of_the_mean_size": 3.3, "mean_absolute_difference_in_changes_between_members_as_percent_of_their_mean_size": 36.9}}}]}